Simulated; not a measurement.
{"formula": "AuI", "space_group": "P4_2/ncm", "property": "relaxed structure and ground state", "method": {"name": "vdW-DF-cx", "program": "VASP 6.6.1", "in_general": "The crystal is relaxed with density functional theory in VASP, a plane-wave PAW code, using vdW-DF-cx, a nonlocal van der Waals functional, with spin. DFT starts from a learned potential's guess (PET-MAD or PET-OMat) where that lies near the starting structure, and from the starting structure too where the guess goes far. A few collinear magnetic orders are tried wherever a moment survives, and the relaxation keeps the starting symmetry unless such an order lowers it. All this is at 0 K, for perfectly ordered crystals, without zero-point energy, spin–orbit coupling or a Hubbard U. VASP gives the energies, forces and stresses, and our own optimiser moves the atoms and the cell, with the stress corrected for the finite cutoff.", "caveats": ["Spin–orbit coupling, which is left out, may narrow this gap. In our tests on 207 iodides, pooled over methods from PBE and r²SCAN to hybrids and G₀W₀, it took 0.2 eV off the gap in the median, and up to 0.5."]}, "values": {"volume_Å3_per_atom": 31.01, "density_g_per_cm3": 8.67, "formation_energy_eV_per_atom": 0.036, "band_gap_eV": 1.14, "least_direct_gap_eV": 1.51, "magnetic_order": "none"}, "structure": {"origin_choice": 2, "cell": {"a": 4.194, "c": 14.103}, "sites": [["Au", "4c", 0, 0, 0.5], ["I", "4e", 0.25, 0.25, 0.155]], "relaxed_in": "vdW-DF-cx", "starting_structure": "a measured one from the Crystallography Open Database", "before_relaxation": {"space_group": "P4_2/ncm", "origin_choice": 2, "cell": {"a": 4.35, "c": 13.73}, "sites": [["Au", "4c", 0, 0, 0.5], ["I", "4e", 0.25, 0.25, 0.153]]}}, "measured": ["Measured at an unlisted temperature: a = 4.350 Å and c = 13.730 Å (Wyckoff, Crystal Structures, volume 1, 1963; COD 9008986). The relaxed volume is 4.5% smaller. In the measured cell, the relaxed fractional coordinates put every atom within 0.03 Å of its measured place."], "notes_on_the_results": {"notes": ["Relaxed AuI: space group P4_2/ncm, 8 atoms in the primitive cell, 31.01 Å³ per atom, 8.67 g/cm³", "Neighbours: Au has 2 I at 2.64 Å (180° apart) and 4 Au at 2.97 Å. I has 2 Au at 2.64 Å (68° apart).", "The strongest bonds, judged by their lengths, form layers, and the shortest contact between those is I–I at 4.00 Å.", "Formation energy: 0.036 eV per atom, from fcc Au (space group Fm-3m) and solid I₂ (space group Cmce).", "Magnetism: no moments survive from a start with parallel spins.", "Band gap (vdW-DF-cx): 1.14 eV, indirect, from Γ to a point near k = (0.47, 0, 0). The least direct gap is 1.51 eV, at Γ. Spin–orbit coupling, which is left out, may narrow this gap. In our tests on 207 iodides, pooled over methods from PBE and r²SCAN to hybrids and G₀W₀, it took 0.2 eV off the gap in the median, and up to 0.5. Here k is in the reciprocal axes of the conventional cell."]}, "run_times": {"this_calculation": ["VASP, vdW-DF-cx single point (8 atoms, 18 k-points, spin-polarised, light settings): 51 s on 16 vCPUs (AMD EPYC).", "The learned potential PET-OMat, finite-difference Hessian to precondition DFT's relaxation, 2 runs (8 atoms): 7 to 8 s each on 4 vCPUs (Intel Xeon).", "VASP, vdW-DF-cx relaxation, 2 runs (8 atoms): 1.7 min (18 k-points, 5 steps) and 3.0 min (100 k-points, 3 steps) on 16 vCPUs (AMD EPYC).", "VASP, vdW-DF-cx single point with band energies (8 atoms, 36 k-points, bands at 76 k-points): 1.9 min on 16 vCPUs (Intel Xeon).", "Together these used 2.0 vCPU-hours."]}}